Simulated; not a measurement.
{"formula": "La2Pd2Pt5Sb", "space_group": "P4/mbm", "property": "orbital make-up of the electronic states", "method": {"name": "r²SCAN, with Löwdin's projections of the states", "program": "our DFT code", "known_error": "In our tests on 61 crystals, our DFT code and VASP agreed within 0.05 eV on a centre and 1 point on a share nine times in ten, but another choice of orbitals often changes a share by 10 to 60% of itself, and typically moves a centre by 0.1 eV, or by 0.3 for an early metal's d and 0.7 for a metal's p."}, "notes": ["Our DFT code projects the states on free atoms' orbitals, made orthogonal by Löwdin's method, and our own script averages over energy, so counts and shares are approximate.", "A shell's centre is the mean energy of the middle 80% of its filled states, over all its element's atoms, and its marks are the means around their 10% and 90% points. Its count includes its share of the bonds, so a formally empty shell has one too.", "Energies are from the Fermi level, and states are counted down to −12 eV, or −17 for La 5d, Sb 5s and Sb 5p. A shell may have gaps between its marks, so its centre is a mean and needn't be a level. Weight in a distant band can pull a mark far out, and the centre too.", "Densities of states are of both spins, and are converged to about 5%, except beside narrow peaks and in dips. Those at the Fermi level are averaged over about 0.1 eV, so beside a steep edge they take in its tail.", "The rest of the states lies in shells that aren't named, such as most elements' outer s, or in no orbital, as between the atoms. Most metals' empty p shells aren't projected on, so their neighbours' counts and shares take in part of that weight.", "The d shell of La is wide enough to take in part of the neighbours' states, so its weight in the filled states and at the Fermi level can be too high.", "The f shell of La is empty in the free atom, so its count is mixed in from other states, and its weight in the filled states and at the Fermi level depends much on the projection.", "These states are calculated without spin–orbit coupling, which would split Pt 5d and Sb 5p."], "values": {"filled_shells": {"La 5d": {"electrons_per_atom": 2.1, "centre_eV": -3.64, "lower_mark_eV": -6.0, "upper_mark_eV": -1.2}, "La 4f": {"electrons_per_atom": 0.3, "centre_eV": -2.65, "lower_mark_eV": -4.9, "upper_mark_eV": -0.9}, "Pd 4d": {"electrons_per_atom": 9.2, "centre_eV": -3.52, "lower_mark_eV": -5.4, "upper_mark_eV": -1.5}, "Pt 5d": {"electrons_per_atom": 9.0, "centre_eV": -3.15, "lower_mark_eV": -5.1, "upper_mark_eV": -1.3}, "Sb 5s": {"electrons_per_atom": 1.6, "centre_eV": -10.01, "lower_mark_eV": -11.1, "upper_mark_eV": -3.6}, "Sb 5p": {"electrons_per_atom": 3.4, "centre_eV": -4.01, "lower_mark_eV": -6.6, "upper_mark_eV": -0.9}}, "states_at_the_fermi_level_per_eV_per_atom": 0.27, "mean_states_per_eV_per_atom_in_ranges_from_the_fermi_level": {"−1.5 to 0 eV": 0.6, "−0.3 to 0 eV": 0.2, "0 to 0.3 eV": 0.3, "0 to 1.5 eV": 0.47}, "shares_at_the_fermi_level_percent": {"Pt 5d": 51, "Sb 5p": 12, "La 5d": 11, "Pd 4d": 8, "Sb 5s": 1, "La 4f": 1, "the rest": 15}, "states_at_the_fermi_level_per_eV_per_atom_of_its_element": {"La 5d": 0.15, "La 4f": 0.02, "Pd 4d": 0.11, "Pt 5d": 0.28, "Sb 5s": 0.039, "Sb 5p": 0.33}}, "structure": {"cell": {"a": 9.677, "c": 4.098}, "sites": [["La", "4g", 0.1716, 0.6716, 0], ["Pd", "4g", 0.3718, 0.8718, 0], ["Pt", "2c", 0, 0.5, 0.5], ["Pt", "8j", 0.0579, 0.206, 0.5], ["Sb", "2a", 0, 0, 0]], "relaxed_in": "r²SCAN", "starting_structure": "a calculated one from the Alexandria database"}, "ground_state": {"method": "r²SCAN", "program": "our DFT code", "energy_above_hull_meV_per_atom": 64, "magnetic_order": "none"}, "notes_on_the_results": {"notes": ["Within 1.5 eV of the Fermi level the density of states, per eV and atom and averaged over about 0.1 eV, is highest (1.31) at the lower end of that range. Within 1.5 eV of the Fermi level it is lowest (0.19) at −0.20 eV."]}, "run_times": {"this_property": ["Our DFT code, r²SCAN single point with density of states (20 atoms, 144 k-points, 784-point k-mesh for the density of states): 1.7 min on 16 vCPUs (Intel Xeon)."]}}